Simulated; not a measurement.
{"formula": "Y2Mo4O15", "space_group": "P2_1/c", "property": "point defect", "of": {"defect": "O vacancy", "site": ["O", "4e", 0.2814, 0.6529, 0.0821]}, "method": {"name": "HSE06 supercell at one k-point, with the atoms held where r²SCAN left them after a search in PBEsol, and corrected for its size", "program": "VASP 6.6.1, with our DFT code for the band gap and the permittivities, and pydefect 0.10.1 for the correction", "known_error": "Seven anion vacancies' levels were 0.5 eV from measured ones on average."}, "notes": ["In such a compound of Mo, HSE06's gap may be too wide as well as too narrow, and the levels' depths err with it.", "The remaining notes are on the crystal's structure and ground state.", "In a wide-gap oxide of Ti, V, Nb, Ta, Mo or W, the gap in r²SCAN is typically 0 to 15% below the measured edge of absorption, by our tests."], "caution": "Some of these results are doubtful; see the notes after them.", "structure": {"cell": {"a": 6.818, "b": 9.605, "c": 10.587, "beta": 105.27}, "sites": [["Y", "4e", 0.2892, 0.0231, 0.7246], ["Mo", "4e", 0.1196, 0.0962, 0.1551], ["Mo", "4e", 0.4195, 0.7435, 0.9893], ["O", "2a", 0, 0, 0], ["O", "4e", 0.0523, 0.0292, 0.2914], ["O", "4e", 0.1108, 0.2227, 0.6461], ["O", "4e", 0.2557, 0.6352, 0.3843], ["O", "4e", 0.2814, 0.6529, 0.0821], ["O", "4e", 0.3767, 0.0567, 0.1812], ["O", "4e", 0.3802, 0.168, 0.9006], ["O", "4e", 0.4791, 0.1266, 0.6039]], "relaxed_in": "r²SCAN", "starting_structure": "a measured one from the Crystallography Open Database"}, "values": {"host_band_gap_eV": 4.8, "stable_charges": [2, 1, 0], "further_charges_may_be_stable": true, "transition_levels": [{"charges": "+2/+1", "above_valence_band_eV": 3.41, "below_conduction_band_eV": 1.39}, {"charges": "+1/0", "above_valence_band_eV": null, "below_conduction_band_eV": null}]}, "ground_state": {"method": "r²SCAN", "program": "our DFT code", "energy_above_hull_meV_per_atom": 0, "magnetic_order": "none"}, "notes_on_the_results": {"notes": ["Charges from +2 to 0 were calculated, in a supercell of 84 atoms whose images lie 11.0 Å apart. There, at one mean-value k-point, away from Γ, VASP relaxed eight defect structures with PBEsol, and then, with r²SCAN, the best at each charge that the defect held. A relaxation stops, often at its first step in the second functional, once it is predicted to gain under 4 meV more in the first or 8 meV in the second, and that gain is counted. One that runs out of steps may have up to 50 meV left. The size correction (after Kumagai and Oba) uses a static permittivity of 8.0 to 9.1 by axis. Of three sites it is on the one that is lowest at a charge of +2, by 0.67 and 0.98 eV in PBEsol. Its other charges were started only there, and on another site its levels may differ. Of the eight sites that O has, only three were calculated.", "VASP then ran HSE06 on two of the defect's structures and on the perfect cell, with the atoms held. Those are the states that were stable in r²SCAN or might become so, and the hybrid hasn't tested any other charge. The valence-band top is the perfect cell's highest level, moved by r²SCAN's step from its k-point to the true top, and the gap of 4.8 eV is HSE06's by our DFT code.", "As the Fermi level rises through the gap, the defect's charge goes from +2 to +1, then 0. (+2/+1) lies 3.41 eV above the valence-band top and 1.39 eV below the conduction-band bottom. (+1/0) isn't settled: at a charge of 0, a further electron may well be held like the one before it, but this method can't show by how much. It isn't known whether the defect can turn negative.", "Counting from the valence-band top, the study from r²SCAN's energies, in the same gap, has (+2/+1) at 2.85 eV; (+1/0) not settled. That study's energy at a charge of +1 isn't plain r²SCAN's, whose self-interaction tends to spread a carrier. The trapped electron's energy is taken from its orbital, as calculated in the same structure without that carrier.", "At a charge of +2, one O atom nearby moves 3.1 Å, into the empty site (so that the vacancy is then on that atom's site), and then has 1 Mo at 1.73 Å and 1 Y at 2.32 Å. At a charge of +1, with one unpaired electron and 72% of the atoms' spin on one Mo, one O atom nearby moves 3.1 Å, into the empty site (so that the vacancy is then on that atom's site), and then has 1 Mo at 1.74 Å and 1 Y at 2.31 Å.", "At a charge of +2, HSE06 leaves a force of 0.9 eV/Å, net of any in the perfect cell, on an atom, so that state might gain up to some tenths of an eV by relaxing. With self-interaction taken out, the study in r²SCAN traps an electron 1.95 eV from the conduction-band bottom, at a charge of +1. Methods can differ by half an eV or more on such a carrier, even on one structure.", "At a charge of +2 and +1 the vacancy has moved from the site that is named to a neighbouring one, which may be of another kind. Only the nearest neighbours are listed, so longer bonds may be left out."]}, "run_times": {"this_property": ["Our DFT code, r²SCAN single point (42 atoms, 20 k-points): 65 s on 4 vCPUs (Intel Xeon Platinum 8259CL).", "Our DFT code, HSE06 single point with band energies (42 atoms, 12 k-points, bands at 2 k-points): 2.4 min on 32 vCPUs (AMD EPYC).", "Our DFT code, r²SCAN single point with band energies (42 atoms, 36 k-points, bands at 4 k-points): 15 s on 16 vCPUs (AMD EPYC).", "Our DFT code, r²SCAN DFPT Γ-point phonons, permittivity and Born charges with their ground state (42 atoms, 20 k-points, further k-points of its own for the field's response): 2.8 min on 16 vCPUs (AMD EPYC).", "pydefect, finite-size charge corrections, 16 runs: 2 to 4 s each on 4 vCPUs, summing to 44 s.", "Its runs, timed or not, include those on the perfect crystal, and the semilocal search for the defect's structures."]}}